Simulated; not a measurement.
{"series": "Guests making the same hops into vacancies of amorphous WN, in which only the guest changes", "guest": "La", "host": "amorphous WN", "what": "One La atom on a site of W, hopping into a vacancy of that site's element beside it. A real glass needn't diffuse by vacancies, which can close up, above all when it's warm.", "method": "Plane-wave PAW DFT in our DFT code, in neutral cells at the host's own lattice, with a Gaussian smearing of 0.1 eV and no vibrational terms. r²SCAN relaxed the atoms to about 0.025 eV/Å, and ran climbing-image elastic bands to 0.06, at the one k-point (¼, ¼, ¼) and without the program's default test that a top has only one unstable direction. Its energies are single points with a search for lower electronic states, on a shifted 2×2×2 mesh, with a smooth cutoff centred on 510 eV, and are extrapolated to no smearing. PBEsol and RPBE have the same structures, scaled to the host's volume in that functional, with no relaxation or search of their own, so a very low barrier can come out negative. They start from r²SCAN's state, or for a foreign guest from V to Ni afresh, with a moment on it.", "search": "The learned potential PET-MAD-S 1.6 tried 24 random vacancies, each with up to three of its nearest like atoms. 24 stayed open at both ends of a hop with a barrier, and each took its easiest such hop. r²SCAN ran 12 of them for the host's own atom, and these are among those that it confirmed. So they aren't a fair sample of all its sites, and probably favour that atom over a guest. A guest starts from that atom's band. The potential also relaxed three bowed paths for it, and r²SCAN ran the lowest that went another way, if that was about as low. Other neighbours' hops, and the vacancy's way back round the guest, weren't tried.", "definitions": "The substitution energy is that of exchanging a host atom for the guest, with both elements as reservoirs. It and the binding count from any lower state to which the host relaxed once its atom was put back (host_settled_by_eV). A vacancy's formation energy is against its own element too. The binding is positive where the guest makes the vacancy cheaper to form. The barrier is the path's top over its start. The activation over the host's own atom is the guest's barrier, less that atom's on the same hop and less the binding. An element's reference is its crystal, relaxed in each functional: double hexagonal close-packed La; body-centred cubic W. A rate is (kT/h) exp(−barrier/kT), with that prefactor assumed, for a guest that is already at the start. It ignores the hop back, and so is no rate of diffusion. Neighbours lie within 0.45 Å of the sum of the two covalent radii. Charges and volumes are Bader's, and are null where the program warned of unstable basins at or beside the guest, and for Be, whose charges proved erratic. Moments are Hirshfeld's, and in a host that is otherwise no magnet a small one on the cell alone may be an artefact. atoms_near lists those within 3.6 Å of the guest, by their x, y and z from it in Å. band is at the one k-point, and gives each image's distance of the guest from its start in Å, and its energy in eV. Of the other bands, an unfinished one was usually stopped as too high, so its top is no saddle, and one to no well ends under 0.05 eV below its top. band's_warnings are the program's own codes. estimated_change_at_a_relaxed_volume_eV comes from the pressures and the bulk modulus, and isn't included in any value.", "lab_check": "This sort of host hasn't been checked. In metallic glasses, changes between guests in the main method's mean activation over the host's own atom missed those in measured activation energies of diffusion by 105% of their size.", "known_errors": "Sites differ, and one guest's barriers in one host scatter by a median 60% of their mean. A missed path leaves a barrier too high. Twice as many bowed paths from another seed moved 48 barriers by a mean of 0.000 eV (0.0% of their mean size). Going from the one k-point to the mesh moved 1309 barriers of voids and vacancies by a mean of 0.05 eV (5% of their mean size), and a 3×3×3 mesh then moved 16 voids' barriers by a mean of 0.02 eV (1% of their mean size). VASP's r²SCAN, on the same structures, differed from 23 barriers by a mean of 0.005 eV (0.5% of their mean size). The test of a top's order left 13 voids' barriers unchanged, 12 of them in metallic glasses. Three more, in trial cells of nitrides, gave no comparison, as the repeat found a lower start. No larger cell was tried.", "the_host": {"cells": "3 periodic cells with no surface, chosen from four or five for a low energy and no strong Bragg peak, though so small a cell can be partly ordered or demixed. Learned potentials quenched them from the melt (NEP89, under 1 GPa, at about 200 and 500 K/ps; PET-MAD-S 1.6 at about 300 K/ps), with springs to keep hot anions from pairing. The learned PET-MAD-S 1.6 annealed each briefly and kept whichever of 360 or more local disturbances, swaps of unlike atoms among them, lowered it, and r²SCAN relaxed it to about zero stress. Such a glass can still settle further, and a deposited film can be more porous, less pure or crystalline.", "atoms_in_a_cell": {"N": 56, "W": 56}, "in_r²SCAN_without_spin": {"density_g_cm3": 14.01, "one_cell's_rough_bulk_modulus_GPa": 280, "states_at_the_Fermi_level_per_eV_and_atom": 0.3, "mean_Bader_charges_e": {"N": -1.47, "W": 1.47}}}, "over_the_hops": {"on_W_sites": {"substitution_energy_eV": {"count": 4, "mean": {"r²SCAN": -0.89, "PBEsol": -0.7, "RPBE": -0.9}, "r²SCAN's_range": [-1.56, 0.67], "r²SCAN's_standard_error": 0.52, "methods'_agreement_beyond_0.05_eV": {"on_each_member's_sign": {"agree": 4, "disagree": 0}, "on_each_pair's_order": {"agree": 5, "disagree": 1}}}, "binding_to_the_vacancy_eV": {"count": 1, "mean": {"r²SCAN": 0.12, "PBEsol": 0.55, "RPBE": 0.01}, "methods'_agreement_beyond_0.05_eV": {"on_each_member's_sign": {"agree": 0, "disagree": 0, "too_close_to_tell": 1}}}, "barrier_eV": {"count": 1, "mean": {"r²SCAN": 0.32, "PBEsol": 0.46, "RPBE": 0.42}, "methods'_agreement_beyond_0.05_eV": {"on_each_member's_sign": {"agree": 1, "disagree": 0}}}, "activation_over_the_host's_own_atom_eV": {"count": 1, "mean": {"r²SCAN": -0.66, "PBEsol": -0.96, "RPBE": -0.37}, "methods'_agreement_beyond_0.05_eV": {"on_each_member's_sign": {"agree": 1, "disagree": 0}}}}}, "hops": [{"hop": 1, "cell": 1, "between_sites_of": "W", "barrier_eV": {"r²SCAN": 0.32, "PBEsol": 0.46, "RPBE": 0.42}, "end_over_start_eV": {"r²SCAN": -1.15, "PBEsol": -0.95, "RPBE": -0.94}, "substitution_energy_eV": {"r²SCAN": -1.56, "PBEsol": -1.19, "RPBE": -1.61}, "binding_to_the_vacancy_eV": {"r²SCAN": 0.12, "PBEsol": 0.55, "RPBE": 0.01}, "activation_over_the_host's_own_atom_eV": {"r²SCAN": -0.66, "PBEsol": -0.96, "RPBE": -0.37}, "barrier_of_the_host's_own_atom_eV": {"r²SCAN": 0.86, "PBEsol": 0.86, "RPBE": 0.79}, "vacancy's_formation_energy_with_no_guest_eV": {"PBEsol": 2.28, "RPBE": 1.37}, "barrier_in_VASP_on_the_same_structures_eV": {"r²SCAN": 0.32}, "log10_of_the_hop's_rate_per_s": {"100 °C": {"r²SCAN": 8.5, "PBEsol": 6.7, "RPBE": 7.2, "spread": 1.8}, "400 °C": {"r²SCAN": 10.7, "PBEsol": 9.7, "RPBE": 10.0, "spread": 1.0}}, "in_r²SCAN": {"with_no_vacancy": {"distance_from_the_site_Å": 0.3, "neighbours": {"N": {"count": 7, "shortest_Å": 2.36, "mean_Å": 2.56}, "W": {"count": 13, "shortest_Å": 2.99, "mean_Å": 3.35}}, "charge_e": 1.57, "volume_Å³": 16.3, "moment_μB": 0.0}, "at_the_start": {"neighbours": {"N": {"count": 8, "shortest_Å": 2.39, "mean_Å": 2.72}, "W": {"count": 12, "shortest_Å": 2.93, "mean_Å": 3.3}}, "charge_e": 1.57, "volume_Å³": 16.7, "moment_μB": 0.0, "atoms_near": "N 1.17 -0.49 -2.02; N -1.88 -1.41 0.66; N -1.64 0.83 -1.63; N 0.06 -0.72 2.35; N 1.01 1.83 1.34; W -2.86 0.58 0.25; W 1.60 -1.88 1.63; W 2.70 -0.93 -0.88; W -0.24 0.12 -3.08; N 1.07 2.59 -1.38; N -1.34 -1.72 -2.30; N -1.91 2.55 0.33; W -0.88 2.76 -1.40; W 2.54 1.95 -0.34; W -0.81 2.56 1.96; W -1.79 0.06 2.83; W -1.18 -2.64 1.78; N 1.92 -2.84 -0.13; W 1.38 0.60 3.13"}, "at_the_top": {"neighbours": {"N": {"count": 7, "shortest_Å": 2.31, "mean_Å": 2.6}, "W": {"count": 11, "shortest_Å": 2.87, "mean_Å": 3.43}}, "charge_e": 1.69, "volume_Å³": 17.4, "moment_μB": 0.0, "atoms_near": "N -1.82 -0.75 1.21; N 1.43 0.45 -1.81; N -1.33 1.61 -1.38; N -1.12 -0.90 -2.05; N 0.31 0.15 2.54; N 2.03 -1.93 0.12; W 1.84 -1.00 1.96; W -2.66 1.32 0.45; W 2.95 -0.08 -0.56; W 0.06 1.03 -2.90; N 1.13 2.67 1.32; W -1.14 -2.05 2.33; W -2.70 0.24 -2.04; W -1.59 0.81 2.96"}, "moving_most_across_the_top": "the guest", "at_the_end": {"neighbours": {"N": {"count": 6, "shortest_Å": 2.25, "mean_Å": 2.55}, "W": {"count": 12, "shortest_Å": 3.06, "mean_Å": 3.42}}, "volume_Å³": 17.5, "moment_μB": 0.0}, "jump_Å": 2.23, "neighbours_left_behind": 10, "other_atoms_that_moved_over_1_Å": [], "band": [[0.0, 0.0], [0.1, 0.01], [0.3, 0.03], [0.6, 0.15], [0.9, 0.23], [1.1, 0.19], [1.4, -0.16], [1.7, -0.62], [2.0, -1.0], [2.1, -1.15], [2.2, -1.22]], "moved_with_spin": false, "rise_in_the_cell's_pressure_from_start_to_top_GPa": -0.02, "estimated_change_at_a_relaxed_volume_eV": {"barrier": 0.0}}}, {"hop": 2, "cell": 1, "between_sites_of": "W", "no_barrier": "From both sites the guest relaxed to within 1 Å of one place, so it makes no hop between them.", "no_binding": "The guest's places with and without the vacancy are 1.5 Å apart, so the difference between two sites might count as binding.", "substitution_energy_eV": {"r²SCAN": -1.41, "PBEsol": -1.31, "RPBE": -1.45}, "barrier_of_the_host's_own_atom_eV": {"r²SCAN": 0.85, "PBEsol": 0.78, "RPBE": 0.73}, "vacancy's_formation_energy_with_no_guest_eV": {"r²SCAN": 1.59, "PBEsol": 1.97, "RPBE": 1.27}, "in_r²SCAN": {"with_no_vacancy": {"distance_from_the_site_Å": 0.5, "neighbours": {"N": {"count": 6, "shortest_Å": 2.34, "mean_Å": 2.51}, "W": {"count": 14, "shortest_Å": 2.95, "mean_Å": 3.48}}, "charge_e": 1.64, "volume_Å³": 17.1, "moment_μB": 0.0}, "at_the_start": {"neighbours": {"N": {"count": 5, "shortest_Å": 2.17, "mean_Å": 2.55}, "W": {"count": 12, "shortest_Å": 3.15, "mean_Å": 3.59}}, "charge_e": 1.8, "volume_Å³": 18.8, "moment_μB": 0.0, "atoms_near": "N -0.10 -1.27 1.76; N -0.28 -1.40 -1.85; N -2.33 0.82 -0.19; N 1.95 0.76 1.52; W -0.53 0.17 -3.10; N -2.26 -2.22 -0.05; W 1.15 2.56 1.67; W 0.30 3.12 -0.93; W 2.85 1.65 -0.07; W -0.37 -3.09 1.18; N -0.67 3.13 0.94; N 3.24 -0.36 -0.90; W -1.15 -0.83 3.28; N -2.35 0.63 2.62"}}}, {"hop": 3, "cell": 2, "between_sites_of": "W", "no_barrier": "From both sites the guest relaxed to within 1 Å of one place, so it makes no hop between them.", "no_binding": "The guest's places with and without the vacancy are 1.8 Å apart, so the difference between two sites might count as binding.", "doubts": ["At the start, the guest lies over 1 Å from its place in the hop of the host's own atom."], "substitution_energy_eV": {"r²SCAN": -1.26, "PBEsol": -1.12, "RPBE": -0.98}, "barrier_of_the_host's_own_atom_eV": {"r²SCAN": 1.75, "PBEsol": 1.77, "RPBE": 1.7}, "vacancy's_formation_energy_with_no_guest_eV": {"r²SCAN": 1.21, "PBEsol": 1.61, "RPBE": 0.85}, "in_r²SCAN": {"with_no_vacancy": {"distance_from_the_site_Å": 0.9, "neighbours": {"N": {"count": 8, "shortest_Å": 2.31, "mean_Å": 2.63}, "W": {"count": 9, "shortest_Å": 2.97, "mean_Å": 3.31}}, "charge_e": 1.79, "volume_Å³": 17.0, "moment_μB": 0.0}, "at_the_start": {"neighbours": {"N": {"count": 7, "shortest_Å": 2.37, "mean_Å": 2.71}, "W": {"count": 10, "shortest_Å": 3.27, "mean_Å": 3.68}}, "charge_e": 2.0, "volume_Å³": 19.6, "moment_μB": 0.0, "atoms_near": "N 1.95 1.33 0.21; N -1.96 0.41 1.49; N -0.94 2.40 -0.61; N 0.72 -0.03 -2.56; N -1.58 -2.29 -0.14; N 2.41 -1.24 0.84; N 0.64 1.01 2.93; W -2.41 -1.59 1.53; N -2.64 -0.21 -1.92; W 1.41 2.41 1.83; W -1.12 0.05 -3.35; N -0.58 -2.09 -2.79"}}}, {"hop": 4, "cell": 3, "between_sites_of": "W", "no_barrier": "From both sites the guest relaxed to within 1 Å of one place, so it makes no hop between them.", "no_binding": "The guest's places with and without the vacancy are 2.1 Å apart, so the difference between two sites would count as binding.", "doubts": ["At the start, the guest lies over 1 Å from its place in the hop of the host's own atom."], "substitution_energy_eV": {"r²SCAN": 0.67, "PBEsol": 0.83, "RPBE": 0.45}, "barrier_of_the_host's_own_atom_eV": {"r²SCAN": 1.4, "PBEsol": 1.37, "RPBE": 1.48}, "vacancy's_formation_energy_with_no_guest_eV": {"r²SCAN": 0.33, "PBEsol": 0.96, "RPBE": -0.12}, "in_r²SCAN": {"with_no_vacancy": {"distance_from_the_site_Å": 0.1, "neighbours": {"N": {"count": 5, "shortest_Å": 2.27, "mean_Å": 2.39}, "W": {"count": 15, "shortest_Å": 2.83, "mean_Å": 3.54}}, "charge_e": 1.57, "volume_Å³": 16.6, "moment_μB": 0.0}, "at_the_start": {"neighbours": {"N": {"count": 7, "shortest_Å": 2.32, "mean_Å": 2.53}, "W": {"count": 12, "shortest_Å": 3.13, "mean_Å": 3.54}}, "charge_e": 1.84, "volume_Å³": 17.6, "moment_μB": 0.0, "atoms_near": "N -2.17 0.61 -0.56; N 0.37 1.99 1.26; N 1.66 -1.11 -1.56; N 1.10 -0.59 2.22; N 0.80 -2.41 0.42; N -1.69 -1.08 1.68; N -0.96 -1.67 -1.96; W 0.37 -0.47 -3.08; W -0.14 -2.23 2.31; W 2.19 1.26 2.08; W 2.89 0.59 -1.51; W -2.32 -0.09 -2.39; W 2.65 -1.76 1.23; W 0.48 -3.00 -1.61; W -3.34 0.05 1.11"}}}], "run_times": ["r²SCAN relaxations and elastic bands in our DFT code, for a hop into a vacancy, 4 runs (111 atoms): 33 to 55 s each on one H200.", "searches for lower electronic states, and single points in r²SCAN, PBEsol and RPBE, in our DFT code, 5 runs (111 to 112 atoms): 30 to 101 s each on one H200.", "a search for paths on the learned potential PET-MAD-S 1.6, 4 runs (111 atoms): 58 to 474 s each on 4 vCPUs (AMD EPYC).", "r²SCAN relaxations and elastic bands in our DFT code, for a hop into a vacancy, 4 runs (111 atoms): 20 to 35 s each on one H100.", "searches for lower electronic states, and single points in r²SCAN, PBEsol and RPBE, in our DFT code, 10 runs (111 to 112 atoms): 29 to 79 s each on one H100.", "r²SCAN relaxations in our DFT code, of a guest on the host's site, 4 runs (112 atoms): 163 to 274 s each on 8 vCPUs (AMD EPYC).", "r²SCAN relaxation of an element's crystal in our DFT code, 2 runs (1 to 4 atoms): 9 to 338 s each on 8 vCPUs (AMD EPYC).", "PBEsol relaxation of an element's crystal in our DFT code, 2 runs (1 to 4 atoms): 7 to 19 s each on 8 vCPUs (AMD EPYC).", "RPBE relaxation of an element's crystal in our DFT code, 2 runs (1 to 4 atoms): 8 to 20 s each on 8 vCPUs (AMD EPYC)."]}